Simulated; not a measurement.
{"formula": "Cr2Fe3Rh4", "space_group": "C2/m", "property": "magnetic ground state among collinear orders", "method": {"name": "r²SCAN", "program": "dft", "known_error": "On metals of V to Ni other than oxides and halides in our tests, it told rightly whether a magnet has a net moment or is an antiferromagnet in 82 of 96, made strong magnets' net moments 14% too large on average, and gave moments to 13 of 22 that have no magnetic order. Its competing phases and elements may have used any of our builds. Put on one zero, their energies agreed within 0.13 meV per atom in nine of ten, but about one magnetic run in fifty ended in another state."}, "notes": ["The moments are spins alone, and a site's is that within a sphere whose radius is about 0.4 of its atom's shortest bond.", "A label such as Fe1 counts that element's sites, in the structure's order.", "Moments that are too large can reverse the polarisation's sign, as they do in iron.", "r²SCAN puts the magnetic metals Cr, Fe and Co too low in energy beside many of their compounds, so one that has been made can seem unstable, most of all where that element is among its competing phases.", "In our tests r²SCAN made most magnetic metals' net moments too large, a few by over half. A weak moment can be several times too large, and even a large one may not be real."], "caution": "Some of these results are doubtful; see the notes after them.", "values": {"magnetic_order": "ferrimagnetic", "kind_of_order_is_decided_in_this_method": true, "net_moment_μB_per_formula_unit": 4.35, "magnetisation_T": 0.42, "site_moments_μB": {"Cr": -2.92, "Fe1": 3.17, "Fe2": 3.08, "Rh1": 0.35, "Rh2": 0.5}, "spin_polarisation_at_fermi_level_percent": -36, "list_of_orders": [{"order": "the ground state's order (spins opposed in none of the Fe2–Fe2 pairs at 2.46 Å, none at 2.64 Å, all of the Cr–Fe2 pairs at 2.75 Å, all of the Cr–Fe1 pairs at 2.77 Å and all at 4.46 Å)", "energy_meV_per_magnetic_atom": -185}, {"order": "spins opposed in none of the Fe2–Fe2 pairs at 2.46 Å, all at 2.64 Å, all of the Cr–Fe2 pairs at 2.75 Å, all of the Cr–Fe1 pairs at 2.77 Å and none at 4.46 Å", "energy_meV_per_magnetic_atom": -132}, {"order": "spins opposed in half of the Fe2–Fe2 pairs at 2.46 Å, all at 2.64 Å, half of the Cr–Fe2 pairs at 2.75 Å, half of the Cr–Fe1 pairs at 2.77 Å and all at 4.46 Å", "energy_meV_per_magnetic_atom": -130}, {"order": "spins opposed in all of the Fe2–Fe2 pairs at 2.46 Å, all at 2.64 Å, all of the Cr–Fe2 pairs at 2.75 Å, all of the Cr–Fe1 pairs at 2.77 Å and all at 4.46 Å", "energy_meV_per_magnetic_atom": -115}, {"order": "parallel spins", "energy_meV_per_magnetic_atom": 0}]}, "structure": {"cell": {"a": 8.563, "b": 2.731, "c": 11.08, "beta": 111.83}, "sites": [["Cr", "4i", 0.4435, 0, 0.7752], ["Fe", "2a", 0, 0, 0], ["Fe", "4i", 0.1124, 0, 0.4476], ["Rh", "4i", 0.2243, 0, 0.8906], ["Rh", "4i", 0.3311, 0, 0.3369]], "relaxed_in": "r²SCAN", "starting_structure": "a calculated one from the Alexandria database"}, "ground_state": {"method": "r²SCAN", "program": "dft", "energy_above_hull_meV_per_atom": 149}, "notes_on_the_results": {"notes": ["By their coarse meshes of k-points, the list's energies can be several meV off.", "The polarisation is averaged over about 0.1 eV, and is negative since it favours the minority spin.", "Spins are parallel out to 2.59 Å, and opposed in all of the Cr–Fe2 pairs at 2.70 Å and in all of the Cr–Fe1 pairs at 2.72 Å.", "This is the lowest state found from 31 collinear starts. The list's distances and energies, per Cr or Fe atom, are from rougher runs with fewer k-points, on the structure relaxed from parallel spins. With the two compared states relaxed and with the full k-points, this state lies 200 meV per Cr or Fe atom below parallel spins. The list leaves out further states, from −123 up."]}}